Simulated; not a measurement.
{"formula": "Ra2AsI", "space_group": "R-3m", "property": "relaxed structure and formation energy", "method": {"name": "r²SCAN+rVV10", "program": "dft", "known_error": "On compounds with a large volume per atom in our tests, it missed measured formation enthalpies by 0.06 eV per atom and volumes by 1.7% on average."}, "notes": ["A learned potential took the relaxation's first steps, and DFT finished it. No distortion of lower symmetry was looked for, except any that an order of spins or orbitals brings, so the crystal may be unstable against one.", "The values with spin–orbit coupling rest on a further run, with no atom moved. All the others leave it out.", "The hull is built from a list of measured and predicted phases of these elements, in the same method. Most of those were relaxed by a learned potential and then loosely by DFT, which in a few left the potential's cell as it was.", "The formation energy is relative to bcc Ra, grey As and solid I₂.", "Our list of phases has no other structure of this formula, so none was compared.", "Nearly all the compounds of Ra from which the hull is built are copies of like elements' compounds, so a missing competing phase is likelier than usual.", "Radium has no stable isotope, so this crystal is radioactive.", "The gap in r²SCAN+rVV10 is typically 20 to 30% too narrow, by our tests.", "With spin–orbit coupling a gap in r²SCAN+rVV10 is usually too narrow, so it needn't be nearer the real one than the gap without."], "values": {"formation_energy_eV_per_atom": -1.624, "energy_above_hull_meV_per_atom": 0, "cohesive_energy_eV_per_atom": 3.59, "band_gap_eV": 1.45, "gap_is_direct": true, "least_direct_gap_eV": 1.45, "density_g_per_cm3": 6.03, "volume_Å3_per_atom": 45.04, "magnetic_order": "none", "formation_energy_with_spin_orbit_eV_per_atom": -1.619, "band_gap_with_spin_orbit_eV": 1.34, "least_direct_gap_with_spin_orbit_eV": 1.34, "dimensions_of_bonding": 3, "is_polar": false, "nearest_neighbours_Å": {"Ra–As": 3.35, "Ra–I": 3.8}, "neighbours": {"Ra": "3 As at 3.35 Å and 3 I at 3.80 Å [RaAs₃I₃ octahedron, angles 81 to 95°]", "As": "6 Ra at 3.35 Å", "I": "6 Ra at 3.80 Å"}, "lowest_mixture_of_other_formulas": [{"formula": "Ra8As5I", "space_group": "I-4", "share_of_atoms": 0.7, "formation_energy_eV_per_atom": -1.334, "structure_is_by_analogy": true}, {"formula": "RaI2", "space_group": "Pnma", "share_of_atoms": 0.3, "formation_energy_eV_per_atom": -2.064, "structure_is_by_analogy": true}], "energy_above_that_mixture_meV_per_atom": -71}, "structure": {"cell": {"a": 4.948, "c": 25.495}, "sites": [["Ra", "6c", 0, 0, 0.2648], ["As", "3a", 0, 0, 0], ["I", "3b", 0, 0, 0.5]], "relaxed_in": "r²SCAN+rVV10", "before_relaxation": {"source": "a guess, made by putting other elements into another crystal's structure, with its cell estimated from like compounds, by learned potentials and a fit to DFT's volumes", "space_group": "R-3m", "cell": {"a": 5.01, "c": 25.735}, "sites": [["Ra", "6c", 0, 0, 0.2672], ["As", "3a", 0, 0, 0], ["I", "3b", 0, 0, 0.5]]}}, "notes_on_the_results": {"notes": ["Through its 3 As and 3 I, Ra shares edges with 12 Ra, and corners with 6 Ra (Ra–As/I–Ra 180°).", "The relaxed crystal is itself among the listed phases, one built by analogy with a form of Ca₂AsI.", "No moments survive from a start with parallel spins.", "The band gap is direct, at the zone-boundary point k = (0, 0.5, 1). Here k is in the reciprocal axes of the conventional cell."]}, "run_times": {"relaxation_and_ground_state": ["The learned potential PET-MAD, first guess at the structure, which DFT may not use (4 atoms): 13 s on 4 vCPUs (AMD EPYC).", "r²SCAN+rVV10 single point, 2 runs (4 atoms): 18 s (32 k-points) and 43 s (50 k-points, spin-polarised) on 4 vCPUs (Intel Xeon).", "r²SCAN+rVV10 relaxation, 2 runs (4 atoms): 74 s (256 k-points, 5 steps) and 2.4 min (50 k-points, 9 steps) on 4 vCPUs (Intel Xeon).", "r²SCAN+rVV10 single point with band energies, 3 runs (4 atoms, 50 k-points): from 20 s (bands at 20 k-points) to 30 s (bands at 56 k-points) on 4 vCPUs (Intel Xeon), summing to 74 s.", "r²SCAN+rVV10+SOC single point with band energies (4 atoms, 32 k-points, bands at 7 k-points): 88 s on 4 vCPUs (Intel Xeon).", "r²SCAN+rVV10+SOC single point with band energies (4 atoms, 32 k-points, with a search for the band edges over many further k-points): 67 s on 16 vCPUs (Intel Xeon).", "Together these used 48 vCPU-minutes."]}}